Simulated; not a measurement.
{"material": "amorphous Hf₇₆Al₁₉Nb₅ oxide", "nominal_atomic_percent": {"Al": 6.48, "Hf": 25.94, "Nb": 1.71, "O": 65.87}, "how_its_cells_were_made": "The learned potential PET-MAD-S 1.6 cooled 6 melts of about 99 atoms (starting temperature 4200 to 4500 K) at 91 to 99 K/ps, with its pressure corrected to DFT's, to 45% of their starting temperature, and then to 300 K in a few ps. VASP, in r²SCAN+rVV10 without spin, then relaxed each glass's atoms and volume at 0 K. Springs kept the hot anions from pairing. So fast a quench leaves more disorder than a real glass has, and the composition may really crystallise or unmix.", "cell": "Number 2 of 6. One cell's values scatter about the glass's.", "atoms_in_the_cell": {"Al": 7, "Hf": 26, "Nb": 1, "O": 65}, "structure": {"method": "A learned potential's quench, last relaxed in r²SCAN+rVV10 by our DFT code.", "cubic_cell_side_angstrom": 10.735, "positions_angstrom": {"Al": [[4.33, 4.3, 2.07], [0.49, 2.28, 9.73], [9.2, 10.63, 10.6], [3.96, 10.36, 0.73], [6.33, 9.3, 9.91], [9.7, 4.27, 4.26], [5.05, 6.51, 6.75]], "Hf": [[5.42, 1.37, 8.55], [8.03, 0.75, 5.85], [0.44, 1.78, 4.68], [2.41, 7.21, 7.5], [6.82, 8.57, 3.96], [9.52, 6.91, 1.67], [0.16, 10.4, 7.71], [6.84, 3.55, 0.52], [8.54, 1.0, 2.75], [0.94, 9.85, 2.08], [0.57, 3.89, 1.99], [4.03, 4.45, 9.41], [6.17, 3.49, 4.4], [10.41, 7.81, 5.15], [2.32, 6.88, 1.26], [2.63, 4.61, 4.8], [3.48, 7.77, 4.23], [2.52, 2.05, 7.25], [0.34, 7.78, 9.62], [2.88, 2.06, 0.58], [3.61, 0.91, 4.01], [5.97, 7.16, 1.15], [7.65, 5.88, 9.39], [10.73, 4.62, 7.14], [8.47, 2.53, 8.61], [5.0, 9.66, 6.56]], "Nb": [[7.79, 5.86, 6.07]], "O": [[7.97, 4.55, 4.65], [0.52, 6.4, 7.99], [10.02, 5.81, 5.51], [1.54, 0.57, 3.37], [5.96, 5.09, 5.86], [2.32, 3.31, 9.76], [2.28, 7.08, 9.95], [9.36, 6.83, 10.29], [9.89, 10.64, 1.52], [5.92, 10.11, 8.39], [4.07, 0.85, 2.06], [6.84, 9.9, 5.73], [1.91, 4.11, 6.78], [9.6, 1.45, 9.91], [6.98, 1.98, 7.16], [3.98, 0.64, 7.06], [7.22, 5.63, 0.77], [7.59, 10.13, 10.65], [4.25, 2.97, 8.06], [5.19, 7.8, 2.95], [0.51, 8.12, 0.89], [2.55, 2.4, 5.07], [2.17, 10.61, 0.68], [1.16, 0.75, 6.28], [6.09, 3.95, 2.44], [10.49, 3.36, 8.58], [6.62, 7.57, 9.98], [10.38, 8.22, 3.21], [9.94, 9.13, 6.47], [2.64, 3.52, 2.06], [3.84, 9.81, 4.77], [0.86, 4.16, 4.01], [7.84, 2.14, 1.4], [6.0, 4.7, 9.45], [1.45, 8.86, 8.17], [1.66, 7.88, 5.52], [5.01, 9.02, 0.42], [2.57, 6.15, 3.28], [3.93, 5.84, 8.08], [6.76, 6.71, 7.5], [9.65, 5.22, 2.67], [6.82, 2.09, 9.72], [8.61, 4.94, 7.59], [7.26, 10.27, 3.15], [5.14, 1.81, 4.73], [7.64, 2.03, 4.35], [0.79, 2.32, 0.74], [5.36, 7.82, 5.4], [9.99, 2.65, 3.11], [0.8, 5.61, 1.04], [4.23, 0.86, 10.16], [7.71, 7.68, 2.25], [8.44, 4.05, 10.03], [8.18, 7.45, 5.06], [2.58, 8.58, 2.46], [4.23, 5.89, 1.08], [10.14, 9.59, 9.51], [4.3, 4.25, 3.9], [4.15, 8.18, 7.49], [3.45, 6.24, 5.75], [9.28, 0.93, 7.42], [1.4, 1.14, 8.72], [4.6, 3.34, 0.49], [10.06, 3.19, 5.76], [9.66, 0.45, 4.57]]}}, "density": {"method": "The volume that VASP's r²SCAN+rVV10 gave after the learned potential's quench.", "known_error": "It was 4% from the measured density (root mean square) in 45 oxide glasses and dense films.", "g_per_cm3": 8.0}, "thermal_conductivity": {"method": "Calculated by the harmonic theory of Allen and Feldman, in r²SCAN+rVV10 without spin, by our plane-wave PAW DFT code. That relaxed the cell's atoms again at its volume, to 0.003 eV/Å, and found its force constants by perturbation theory, at 500 eV and Γ. They were interpolated to 4×4×4 wavevectors, with the long-ranged forces of the Born charges. A mode's diffusivity sums its couplings to the others by the heat flux, and we gave that sum's delta function a Gaussian's standard deviation of 1.2 meV, which is four spacings of the lower half of the modes. The modes have Bose–Einstein statistics, and the structure is frozen at every temperature. Anharmonicity, the long free paths of sound waves, any electrons' heat and a film's interfaces are left out.", "known_error": "It usually reads low, and it failed its check on films. For about 55 bulk oxide glasses at room temperature, it gave a median 0.8 of the measured value, and 0.65 to 1.1 for eight in ten. About a quarter of those were measured as diffusivities, which we multiplied by our own heat capacities. For 19 oxide and nitride films the median was 0.8 too, but that range was 0.5 to 1.6, and it predicted the changes between one laboratory's films no better than assuming none. In–Zn and In–Ga–Zn oxides read 0.45 to 0.75, and no oxide of Hf or Zr could be checked. Other temperatures are nearly unchecked, and the cold values can be much lower still, as Si₃N₄'s was at 100 K.", "cautions": ["Some of these results are doubtful; see the notes after them."], "at_300_k_w_per_m_k": 0.788, "along_x_y_and_z_at_300_k_w_per_m_k": [0.811, 0.754, 0.8], "by_temperature_w_per_m_k": {"100 K": 0.38, "150 K": 0.525, "200 K": 0.639, "250 K": 0.725, "300 K": 0.788, "400 K": 0.869, "500 K": 0.916, "600 K": 0.944}, "notes_on_the_results": {"cautions": ["In this cell, some interpolated modes away from Γ are imaginary, and are left out."]}}, "dielectric_response": {"method": "Perturbation theory in r²SCAN+rVV10 by our DFT code, on a shifted 2×2×2 mesh, with the ions' part from the harmonic modes at Γ. One soft mode can dominate that part in a cell.", "known_error": "These weren't themselves checked against measurements. In 356 oxide cells both constants were a median 2% above those of a method in VASP, whose static constant erred by about 25% against measured oxides. That one was 1.6 to 1.8 times too high for five of nine films with much La or Zr, and only 0.4 to 0.6 of the four highest measured constants, those of Nb₂O₅, SrTa₂O₆, LaLuO₃ and a bismuth borate.", "electronic_dielectric_constant": 4.0, "static_dielectric_constant": 16.8, "mean_born_charges_e": {"Al": 3.0, "Hf": 4.93, "Nb": 5.07, "O": -2.37}}, "run_times": ["r²SCAN+rVV10 relaxation, perturbation theory with a field and Allen–Feldman sums in our DFT code (99 atoms): 703 s on 16 vCPUs (AMD EPYC)."]}